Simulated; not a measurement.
{"property": "migration barrier of a dopant or an impurity", "host": "Si3N4", "host_structure": "β-phase", "guest": "Ge", "defect": "interstitial Ge", "charge": 2, "unpaired_electrons": 0, "choice_of_charge": "A rough first look in r²SCAN tried the charges +4, +2 and 0, and set aside +4, for which it had no lowest form that held its carriers. This one was taken as the lowest of the rest over part of the gap. It needn't be the stable one at a given Fermi level.", "definition": "The highest point of the lowest path that was found on which the guest can travel without end in at least one direction, counted from the defect's lowest form (a form is a relaxed local minimum), at a fixed charge and spin. As for diffusion in equilibrium, the path needn't pass through that form, though a guest that starts there has to get out of it first. The guest may take a host atom's site while that atom stays beside it (within 3.3 Å for the lowest form, unless the path has a lower one, and about 4.3 Å on the way, or 0.3 Å more in the larger cell). It leaves out the energy to form the defect, and any trapping at others.", "method": "Plane-wave PAW DFT in our DFT code, on the host's r²SCAN lattice, with the supercell fixed and all atoms free. Forms were relaxed from many starts and joined by climbing-image elastic bands, in r²SCAN at 420 eV, in 126 sites with one mean-value k-point. The search then went on from its low forms and hops in 280 sites with the Γ point. In all it took 81 relaxations and 65 bands in r²SCAN. r²SCAN's barrier is from single points on the deciding structures, at 520 eV with one mean-value k-point. HSE06's adds to each of those the change from r²SCAN to HSE06 in the 126-site cell, where both relaxed the forms and the bands. HSE06 had no search of its own. The barrier has no spin polarisation. Single points at 420 eV, with the searches' k-points, then tested the lowest form and the highest saddle against r²SCAN's triplet and, if that lay under 2.5 eV above, against a start with opposite spins. Warnings about magnetism can come from those. A charged cell has a uniform background, and no correction, which would nearly cancel in a barrier. There is no zero-point, thermal, spin–orbit or added dispersion term.", "known_errors": "Against measured barriers of interstitials, r²SCAN missed 13 in covalent semiconductors, mostly silicon, by 0.11 eV on average (at worst 0.75 too low); 5 of H, Li and He in TiO₂, SnO₂ and In₂O₃ by 0.42 eV on average (at worst 1.15 too low); and 10 loosely measured ones, most in nitrides, by 0.43 eV on average (at worst 1.15 too low). HSE06 did about as well. None was of a halogen or in HfO₂, ZrO₂ or Al₂O₃, and a measured barrier can include trapping or be along a harder direction. The search can miss a lower form or path. A second one, with other random starts and twice the effort, moved 3 of 97 barriers by over 0.1 eV. VASP, on the same structures, came within 0.02 eV of 18 r²SCAN barriers of closed-shell defects in hosts with a gap, on average, and 0.11 at worst.", "migration_barrier_eV": {"r2SCAN": 0.01, "HSE06": 0.01}, "r2SCAN_barrier_is_for_travel": "along [0 0 1]", "directions": {"about": "These are r²SCAN's as relaxed, and those by extent count from form A. Directions and planes are in the conventional cell, and stand for their equivalents, which together may span more dimensions than one path does. All but the lowest had a lighter search, and so are upper bounds.", "r2SCAN_barriers_by_extent_of_travel_eV": {"along [0 0 1]": 0.01}}, "path": {"about": "Structures and energies here are r²SCAN's as relaxed, before the final single points, and energies count from form A. A letter stands for all of a form's copies by symmetry, and a hop may be taken either way. Up to five of the lowest forms are listed, with those on the path. Other atoms than those named may lie well off their sites.", "forms": {"A": {"r2SCAN_energy_eV": 0.0, "is": "Ge between the sites. Nearest to the guest are 6 N at 2.44 to 2.50 Å and at least 6 Si at 2.84 to 2.90 Å."}, "B": {"r2SCAN_energy_eV": 3.27, "is": "Ge on a site of Si, with a displaced Si atom 2.8 Å from it. Nearest to the guest are 4 N at 1.76 to 1.94 Å."}, "C": {"r2SCAN_energy_eV": 3.48, "is": "Ge 0.8 Å from a site of Si, with a displaced Si atom 2.7 Å from it. Nearest to the guest are 3 N at 1.75 to 1.83 Å and 1 N at 2.04 Å."}, "D": {"r2SCAN_energy_eV": 3.85, "is": "Ge between the sites, with a displaced Si atom 2.7 Å from it. Nearest to the guest are 4 N at 1.75 to 1.87 Å."}, "E": {"r2SCAN_energy_eV": 5.38, "is": "Ge between the sites. Nearest to the guest are 3 N at 1.74 to 2.04 Å."}}, "hops": [{"hop": 1, "between": ["A", "A"], "largest_moves": "Ge by 1.3 Å", "r2SCAN_energies_along_it_eV": [0.0, 0.01, 0.01, 0.01, 0.0], "is_the_highest": true}], "a_sequence_of_hops_that_repeats": [1], "at_the_highest_saddle": "Nearest to the guest are 3 N at 2.42 Å, 6 N at 2.74 Å and at least 3 Si at 2.78 Å."}, "r2SCAN_as_relaxed_by_sites_in_the_supercell_eV": {"126": 0.02, "280": 0.01, "126, for the larger cell's form and saddle": 0.02}, "structures": {"about": "The cells are the host's r²SCAN ones. The atoms are those within 4.5 Å of the guest, in Å from it, as r²SCAN relaxed them. The saddle needn't lie beside the lowest form.", "space_group": "P6_3/m (176)", "conventional_cell_ang": [[7.605, 0.0, 0.0], [-3.803, 6.587, 0.0], [0.0, 0.0, 2.906]], "supercell_ang": [[0.0, 0.0, 14.528], [15.211, 0.0, 0.0], [-7.606, 13.173, 0.0]], "lowest_form": ["Ge 0.00 0.00 0.00", "N -1.34 -1.94 0.63", "N -1.01 2.16 0.63", "N 2.38 -0.18 0.63", "N -2.34 0.20 -0.79", "N 1.02 -2.12 -0.79", "N 1.35 1.96 -0.79", "Si 0.24 -2.75 0.67", "Si -2.50 1.19 0.67", "Si 2.28 1.59 0.67", "Si -2.26 -1.57 -0.83", "Si 2.51 -1.16 -0.82", "Si -0.22 2.77 -0.82", "N -2.37 0.22 2.09", "N 1.02 -2.15 2.09", "N 1.38 1.96 2.09", "N -1.36 -1.95 -2.25", "N -1.00 2.18 -2.25", "N 2.39 -0.20 -2.25", "Si -2.22 -1.52 2.12", "Si 2.45 -1.15 2.12", "Si -0.20 2.70 2.12", "Si 0.22 -2.67 -2.27", "Si -2.42 1.17 -2.27", "Si 2.23 1.54 -2.27", "N -1.36 -1.95 3.55", "N -1.00 2.18 3.55", "N 2.40 -0.19 3.55", "N -2.38 0.22 -3.71", "N 1.02 -2.16 -3.71", "N 1.38 1.97 -3.71", "Si 0.22 -2.66 3.57", "Si -2.41 1.17 3.57", "N 0.01 -4.42 0.64", "Si 2.22 1.53 3.57", "N -3.83 2.23 0.64", "N -3.83 -2.20 -0.80", "N 3.85 2.23 0.64"], "highest_saddle": ["Ge 0.00 0.00 0.00", "N 1.04 -2.18 0.00", "N -2.41 0.19 0.00", "N 1.37 1.99 0.00", "N -1.34 -1.92 1.43", "N -1.34 -1.92 -1.43", "N 2.33 -0.20 1.43", "N 2.33 -0.20 -1.43", "N -0.99 2.12 1.43", "N -0.99 2.12 -1.43", "Si -2.29 -1.58 0.00", "Si 2.51 -1.19 0.00", "Si -0.23 2.77 0.00", "Si 0.23 -2.72 1.47", "Si 0.23 -2.72 -1.47", "Si -2.47 1.17 1.47", "Si -2.47 1.17 -1.47", "Si 2.25 1.56 1.47", "Si 2.25 1.56 -1.47", "N 1.01 -2.18 2.90", "N 1.01 -2.18 -2.90", "N -2.39 0.21 2.90", "N -2.39 0.21 -2.90", "N 1.38 1.97 2.90", "N 1.38 1.97 -2.90", "Si 2.41 -1.16 2.92", "Si -2.21 -1.51 2.92", "Si 2.41 -1.16 -2.92", "Si -2.21 -1.51 -2.92", "Si -0.21 2.67 2.92", "Si -0.21 2.67 -2.92", "N 3.85 -2.22 0.00", "N -3.84 -2.22 0.00", "N 0.00 4.44 0.00"]}, "warnings_in_any_run_including_those_set_aside": {"cutoff_below_recommended": "The cutoff of 420 eV is below the recommended 500 eV.", "neb_end_point": "The last end point is at least 0.568 eV higher than another geometry on the same side of the energy maximum, so the barrier from this end point is underestimated.", "lost_moment": "An atom or the cell lost its initial magnetic moment."}, "run_times": ["a first look at one charge, with several r²SCAN relaxations side by side, in our DFT code (127 atoms): 182 s on 16 vCPUs (AMD EPYC).", "a stretch of the search, which is many r²SCAN relaxations and elastic bands, in our DFT code, 3 runs (127 to 281 atoms): 1,407 to 6,484 s each on 16 vCPUs (AMD EPYC).", "r²SCAN single point, in our DFT code, 2 runs (127 atoms): 16 to 26 s each on 16 vCPUs (AMD EPYC).", "r²SCAN single point, at the higher cutoff and on the finer mesh, in our DFT code, 2 runs (281 atoms): 46 to 58 s each on 16 vCPUs (AMD EPYC).", "relaxations in r²SCAN and then in HSE06, in our DFT code (127 atoms): 121 s on 16 vCPUs (AMD EPYC).", "elastic bands in r²SCAN and then in HSE06, with their ends' relaxations, in our DFT code (127 atoms): 306 s on 16 vCPUs (AMD EPYC).", "HSE06 single point, in our DFT code (127 atoms): 54 s on 16 vCPUs (AMD EPYC).", "r²SCAN single points that test a closed shell against spin-polarised states, in our DFT code, 2 runs (127 to 281 atoms): 60 to 173 s each on 16 vCPUs (AMD EPYC).", "r²SCAN and HSE06 single points that test a closed shell against spin-polarised states, in our DFT code (127 atoms): 255 s on 16 vCPUs (AMD EPYC)."]}